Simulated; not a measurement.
{"formula": "Cd4SiSe6", "space_group": "Cc", "property": "orbital make-up of the electronic states", "method": {"name": "r²SCAN+rVV10, with Löwdin's projections of the states", "program": "our DFT code", "known_error": "In our tests on 61 crystals, our DFT code and VASP agreed within 0.05 eV on a centre and 1 point on a share nine times in ten, but another choice of orbitals often changes a share by 10 to 60% of itself, and typically moves a centre by 0.1 eV, or by 0.3 for an early metal's d and 0.7 for a metal's p."}, "notes": ["Our DFT code projects the states on free atoms' orbitals, made orthogonal by Löwdin's method, and our own script averages over energy, so counts and shares are approximate.", "A shell's centre is the mean energy of the middle 80% of its filled states, over all its element's atoms, and its marks are the means around their 10% and 90% points. Its count includes its share of the bonds, so a formally empty shell has one too.", "In our tests against measurement (in arXiv:1505.05245 and arXiv:2007.11150), r²SCAN put the d states of Zn and Cd 1.6 to 3.2 eV too high.", "Energies are from the valence-band top, and states are counted down to −17 eV. A shell may have gaps between its marks, so its centre is a mean and needn't be a level. Weight in a distant band can pull a mark far out, and the centre too.", "The shares of the highest filled and the lowest empty state are means over any states that are degenerate with them. Those within 0.3 eV can differ, since a flatter band nearby can outweigh that state.", "These states are calculated without spin–orbit coupling, which would split Se 4p.", "The remaining notes are on the crystal's structure and ground state.", "The gap in r²SCAN+rVV10 is typically 20 to 30% too narrow, by our tests."], "caution": "Some of these results are doubtful; see the notes after them.", "values": {"filled_shells": {"Cd 4d": {"electrons_per_atom": 10.0, "centre_eV": -7.88, "lower_mark_eV": -8.1, "upper_mark_eV": -7.6}, "Si 3p": {"electrons_per_atom": 2.3, "centre_eV": null, "lower_mark_eV": null, "upper_mark_eV": -2.3}, "Se 4p": {"electrons_per_atom": 4.9, "centre_eV": -2.06, "lower_mark_eV": -5.0, "upper_mark_eV": -0.5}}, "shares_within_0.3_eV_of_the_valence_band_top_percent": {"Se 4p": 94, "Cd 4d": 3, "the rest": 3}, "shares_within_0.3_eV_of_the_conduction_band_bottom_percent": {"Se 4p": 19, "the rest": 81}, "shares_of_the_highest_filled_state_percent": {"Se 4p": 96, "Cd 4d": 2, "the rest": 2}, "shares_of_the_lowest_empty_state_percent": {"Se 4p": 12, "the rest": 88}}, "structure": {"cell": {"a": 12.868, "b": 7.376, "c": 12.842, "beta": 110.08}, "sites": [["Cd", "4a", 0, 0.0718, 0], ["Cd", "4a", 0.1314, 0.2995, 0.343], ["Cd", "4a", 0.315, 0.3914, 0.6943], ["Cd", "4a", 0.3414, 0.105, 0.0091], ["Si", "4a", 0.0663, 0.2336, 0.7569], ["Se", "4a", 0.1071, 0.4797, 0.6708], ["Se", "4a", 0.1421, 0.2791, 0.9423], ["Se", "4a", 0.1416, 0.0119, 0.2066], ["Se", "4a", 0.3216, 0.2507, 0.5074], ["Se", "4a", 0.3806, 0.2555, 0.2102], ["Se", "4a", 0.4465, 0.2654, 0.8866]], "relaxed_in": "r²SCAN+rVV10", "starting_structure": "a measured one from the Crystallography Open Database"}, "ground_state": {"method": "r²SCAN+rVV10", "program": "our DFT code", "energy_above_hull_meV_per_atom": 0, "magnetic_order": "none"}, "notes_on_the_results": {"notes": ["Part of Si 3p lies far down, among the s bands, which pull its lower mark down to −12.6 eV, and can pull its centre too, which comes out at −6.00 eV, so neither is given as a value.", "The rest of the states lies in shells that aren't named, such as most elements' outer s, or in no orbital, as between the atoms. At the conduction-band bottom it is so large that the named shells are a poor description. Most metals' empty p shells aren't projected on, so their neighbours' counts and shares take in part of that weight."]}, "run_times": {"this_property": ["Our DFT code, r²SCAN+rVV10 single point with density of states (22 atoms, 4×4×4 k-mesh, 9×9×9 k-mesh for the density of states): 5.0 min on 16 vCPUs (AMD EPYC)."]}}